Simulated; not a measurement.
{"formula": "MgAu6Zn12", "space_group": "R-3", "property": "Mössbauer parameters", "of": {"nucleus": "197Au"}, "method": {"name": "r²SCAN", "program": "dft", "known_error": "Those of linear gold(I) were 11 to 38% too small, and those of square-planar gold(III) up to 1.9 mm/s off, most of all where the measured one is near zero."}, "notes": ["Spin–orbit coupling is left out, which can move the gradients at and beside Au. In our tests it moved some heavy elements' by next to nothing, and Bi's in Bi₂Se₃ by over half.", "The line was fitted to shifts from −1.47 to +2.45 mm/s, so one outside that range may be further off."], "structure": {"cell": {"a": 9.376, "c": 11.88}, "sites": [["Mg", "3a", 0, 0, 0], ["Au", "18f", 0.0188, 0.4224, 0.7179], ["Zn", "18f", 0.0551, 0.8422, 0.4143], ["Zn", "18f", 0.0619, 0.1826, 0.7982]], "relaxed_in": "r²SCAN", "starting_structure": "a calculated one from the Alexandria database"}, "values": {"sites": {"Au": {"isomer_shift_mm_per_s": null, "quadrupole_splitting_mm_per_s": 1.36, "Vzz_1e21_V_per_m2": 12.1, "asymmetry": 0.6, "Vzz_axis": "at 83° to its shortest bond (to Zn)"}}}, "ground_state": {"method": "r²SCAN", "program": "dft", "energy_above_hull_meV_per_atom": 46, "magnetic_order": "none"}, "notes_on_the_results": {"notes": ["The parameters are for atoms at rest. Velocities are for the γ ray of 77.3 keV. The splitting has the sign of eQVzz, for the ground level's tabulated quadrupole moment Q of +547 mb (Stone, IAEA, INDC(NDS)-0833, 2021).", "At Au the isomer shift comes out as +2.81 mm/s.", "By Löwdin's projections in the DFT code, Au's d orbitals hold 9.77 electrons, and dxy + dx²−y² − (dxz + dyz)/2 − dz² is −0.02, with z along the axis of Vzz. These counts move charge from anions to cations, so they compare only between sites with like neighbours, and to about 0.03 electron. A positive imbalance makes Vzz more positive, but uneven p orbitals, which aren't counted, often outweigh it.", "The isomer shift is against a source in Pt, from the density at the nucleus by a straight line that is fitted to the measured shifts of 12 sites. It misses those by nearly a fifth of their range, so the shift isn't given as a value."]}, "run_times": {"this_property": ["r²SCAN single point with electric field gradients (19 atoms, 686 k-points): 55 s on 16 vCPUs (Intel Xeon).", "r²SCAN single point with electric field gradients on a coarser k-mesh as a check (19 atoms, 324 k-points): 2.6 min on 4 vCPUs (Intel Xeon).", "r²SCAN single point (19 atoms, 324 k-points): 36 s on 16 vCPUs (Intel Xeon).", "Together these used 35 vCPU-minutes."]}}